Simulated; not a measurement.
{"material": "amorphous Ta₅₆Hf₂₃Al₁₅Ti₆ oxide", "family": "optical oxide films and glasses", "design": {"base": "Ta", "second": "Al", "second_percent": 15, "third": "Hf", "third_percent": 23, "fourth": "Ti", "fourth_percent": 6}, "nominal_atomic_percent": {"Al": 4.68, "Hf": 7.18, "O": 68.8, "Ta": 17.47, "Ti": 1.87}, "method": "One cell of this glass, which learned potentials quenched from the melt and DFT then relaxed. One cell's values scatter about the glass's. Springs kept the hot anions from pairing. So fast a quench leaves more disorder than a real glass has, and the composition may really crystallise or unmix. VASP then calculated the cells in r²SCAN+rVV10 at one k-point, without spin. A cell counts as relaxed if no force is over 0.15 eV/Å. A learned potential proposes how the ions follow a strain or a field, and directions in which it slides are pinned. That can leave one cell's modulus a fifth too high. The moduli are Voigt's averages, an upper bound. Neighbours are counted within 1.32 times the cation's usual distance to its three nearest anions, and their means are over the cations. The mean bond length averages each kind of bond's median. The formation energy is from the elements' crystals and molecules, whose runs had their own cutoff and k-meshes, with no correction. The electrons' responses are plain r²SCAN's. The spectrum is of independent electrons on a finer mesh, with the empty bands raised by HSE06's shift. Tauc's line is fitted where α is 30,000 to 200,000 per cm, and no gap is given where it ends well below the cells' lowest transitions. The index is at 633 nm, from ε∞ in a finite field, with that spectrum's dispersion.", "check_against_measurements": {"summary": "Against measurements on dense films and bulk glasses of oxides and oxynitrides, this method's mean error, and its root-mean-square error in a change, were: density 1% low and 5% (45 cases); Young's modulus 18% low and 21% (29 cases); index 1% high and 3% (34 cases); dielectric constant κ 3% low and 37% (76 cases); Tauc gap 13% low and 23% (31 cases, and 1 with no value). Over amorphous materials of all sorts, they were 1% high and 2% for 50 bond lengths, and 1% high and 13% for 53 coordination numbers. No formation energy or thermal conductivity was compared.", "properties": {"density": {"bar": "met", "least_change_taken_as_resolved": "12%"}, "Young's modulus": {"bar": "missed, with an error in a change of 21% (23% among films), against a bar of 11% and 64% for predicting no change", "least_change_taken_as_resolved": "26%"}, "refractive index": {"bar": "missed, with an error in a change of 4.1% among films, against a bar of 3.5% and 19% for predicting no change", "least_change_taken_as_resolved": "7%"}, "dielectric constant κ": {"bar": "missed, with an error in a change of 37% (45% among films), against a bar of 15% and 90% for predicting no change", "least_change_taken_as_resolved": "57%"}, "Tauc gap": {"bar": "missed, with an error in a change of 23%, against a bar of 9% and 39% for predicting no change", "least_change_taken_as_resolved": "26%"}, "mean bond length": {"bar": "missed, with an error in a change of 2.7% among films, against a bar of 2% and 22% for predicting no change", "least_change_taken_as_resolved": "4%"}, "mean coordination number": {"bar": "missed, with an error in a change of 13% (15% among films), against a bar of 10% and 69% for predicting no change", "least_change_taken_as_resolved": "17%"}}}, "atoms_in_the_cell": {"Al": 5, "Hf": 7, "O": 68, "Ta": 17, "Ti": 2}, "density_g_per_cm3": 7.363, "youngs_modulus_gpa": 115.683, "mean_coordination": 5.645, "mean_bond_length_angstrom": 1.978, "formation_energy_ev_per_atom": -3.221, "static_dielectric_constant": 16.631, "refractive_index": 2.056, "tauc_gap_ev": 4.812, "bulk_modulus_gpa": 95.169, "shear_modulus_gpa": 44.582, "electronic_dielectric_constant": 4.078, "hse06_gap_between_levels_at_gamma_ev": 4.694, "failures": [], "structure_from_the_learned_potential": {"cubic_cell_side_angstrom": 10.874, "positions_angstrom": {"Al": [[4.809, 3.249, 1.408], [7.144, 3.763, 5.715], [8.792, 10.661, 1.687], [0.266, 5.933, 6.65], [6.333, 9.924, 9.107]], "Hf": [[0.617, 10.42, 10.685], [7.633, 2.02, 3.243], [3.702, 9.533, 6.522], [5.951, 6.684, 5.879], [2.97, 10.049, 2.7], [3.963, 0.792, 9.087], [6.915, 10.007, 5.548]], "O": [[2.316, 6.588, 10.305], [3.038, 8.984, 0.886], [0.716, 1.733, 7.038], [5.105, 2.403, 8.24], [2.989, 9.185, 4.57], [6.139, 9.321, 0.105], [10.062, 8.15, 4.185], [2.922, 1.095, 3.435], [9.296, 1.023, 6.45], [8.655, 2.994, 4.821], [7.75, 4.195, 9.546], [5.006, 0.314, 5.2], [7.515, 0.289, 4.114], [1.493, 8.369, 2.839], [0.586, 10.552, 4.246], [4.966, 10.112, 2.398], [6.061, 0.692, 9.823], [3.97, 0.809, 0.302], [6.854, 6.991, 7.685], [3.23, 3.429, 0.683], [3.128, 0.494, 7.139], [5.456, 1.855, 2.376], [3.608, 2.801, 5.783], [0.7, 4.536, 9.895], [9.365, 5.256, 0.289], [4.694, 9.839, 8.464], [2.395, 4.947, 7.114], [8.714, 9.303, 6.598], [6.098, 3.145, 0.022], [6.195, 2.806, 4.551], [7.364, 7.924, 4.863], [9.325, 6.93, 9.275], [0.753, 6.558, 8.28], [9.501, 6.72, 6.439], [5.456, 4.651, 6.551], [10.07, 5.29, 3.771], [7.426, 5.442, 5.098], [1.442, 9.459, 6.551], [2.964, 6.159, 2.064], [9.655, 10.365, 0.272], [7.446, 0.896, 1.384], [6.988, 6.539, 0.068], [2.143, 10.665, 9.277], [7.974, 9.184, 2.145], [8.116, 6.618, 2.457], [4.052, 3.792, 3.205], [0.505, 2.499, 4.331], [5.446, 7.339, 2.412], [5.414, 8.686, 5.98], [0.419, 6.129, 1.334], [3.466, 7.676, 7.458], [4.4, 6.267, 4.688], [4.201, 5.162, 8.842], [1.313, 0.026, 1.699], [7.976, 9.242, 8.991], [7.457, 3.049, 7.281], [8.466, 1.404, 9.185], [10.6, 10.366, 8.587], [0.521, 3.333, 1.636], [1.167, 6.931, 5.508], [0.484, 8.187, 10.8], [2.751, 2.676, 8.949], [5.784, 4.79, 1.741], [0.687, 1.578, 10.492], [8.368, 3.712, 1.925], [6.891, 10.858, 7.413], [9.624, 1.033, 2.7], [10.582, 4.286, 6.582]], "Ta": [[8.877, 0.022, 7.936], [4.457, 5.628, 2.968], [10.19, 4.638, 2.0], [10.337, 2.627, 5.844], [7.382, 4.708, 0.448], [3.977, 3.799, 7.402], [1.962, 7.522, 1.153], [10.85, 6.322, 10.177], [8.516, 7.722, 7.775], [0.998, 8.626, 4.765], [6.836, 7.927, 1.38], [2.77, 6.318, 8.446], [4.396, 1.902, 4.352], [8.784, 6.763, 4.207], [6.957, 2.539, 8.999], [1.717, 3.086, 10.524], [5.64, 0.264, 0.999]], "Ti": [[0.537, 1.046, 3.136], [1.319, 0.148, 7.597]]}}, "structure_relaxed_by_dft": {"cubic_cell_side_angstrom": 10.838, "positions_angstrom": {"Al": [[4.79, 3.231, 1.416], [7.085, 3.768, 5.709], [8.778, 10.643, 1.678], [0.273, 5.9, 6.619], [6.317, 9.883, 9.075]], "Hf": [[0.631, 10.352, 10.655], [7.602, 2.024, 3.226], [3.713, 9.552, 6.474], [5.909, 6.669, 5.86], [2.978, 10.017, 2.665], [3.954, 0.8, 9.062], [6.924, 9.966, 5.527]], "O": [[2.292, 6.554, 10.261], [3.025, 8.959, 0.849], [0.687, 1.734, 7.051], [5.106, 2.395, 8.211], [2.99, 9.163, 4.533], [6.122, 9.284, 0.093], [10.035, 8.13, 4.154], [2.893, 1.085, 3.421], [9.239, 0.992, 6.398], [8.604, 2.994, 4.798], [7.723, 4.199, 9.507], [4.968, 0.304, 5.216], [7.471, 0.283, 4.075], [1.491, 8.353, 2.82], [0.562, 10.527, 4.258], [4.977, 10.039, 2.391], [6.054, 0.69, 9.792], [3.955, 0.813, 0.319], [6.811, 6.952, 7.658], [3.226, 3.43, 0.671], [3.112, 0.537, 7.127], [5.442, 1.834, 2.381], [3.567, 2.807, 5.771], [0.678, 4.515, 9.828], [9.33, 5.244, 0.296], [4.677, 9.817, 8.426], [2.366, 4.943, 7.095], [8.706, 9.266, 6.568], [6.076, 3.136, 0.028], [6.154, 2.789, 4.549], [7.34, 7.906, 4.84], [9.28, 6.906, 9.238], [0.743, 6.567, 8.239], [9.461, 6.681, 6.388], [5.462, 4.612, 6.539], [10.038, 5.263, 3.773], [7.378, 5.43, 5.052], [1.472, 9.433, 6.526], [2.946, 6.119, 2.059], [9.621, 10.335, 0.253], [7.436, 0.91, 1.359], [6.925, 6.53, 0.066], [2.151, 10.616, 9.252], [7.954, 9.17, 2.143], [8.101, 6.589, 2.422], [4.022, 3.743, 3.198], [0.499, 2.505, 4.335], [5.424, 7.29, 2.454], [5.411, 8.667, 5.944], [0.42, 6.101, 1.32], [3.487, 7.666, 7.388], [4.334, 6.218, 4.714], [4.203, 5.172, 8.798], [1.294, 0.017, 1.702], [7.962, 9.205, 8.959], [7.471, 3.029, 7.25], [8.481, 1.41, 9.17], [10.581, 10.29, 8.559], [0.54, 3.307, 1.608], [1.171, 6.902, 5.481], [0.473, 8.162, 10.77], [2.752, 2.689, 8.904], [5.778, 4.754, 1.771], [0.701, 1.554, 10.428], [8.349, 3.689, 1.917], [6.878, 10.813, 7.406], [9.594, 1.053, 2.697], [10.514, 4.269, 6.6]], "Ta": [[8.864, 0.019, 7.928], [4.431, 5.595, 2.99], [10.161, 4.612, 2.002], [10.268, 2.617, 5.839], [7.352, 4.704, 0.459], [3.947, 3.782, 7.406], [1.958, 7.483, 1.153], [10.812, 6.302, 10.128], [8.475, 7.685, 7.735], [1.01, 8.605, 4.748], [6.813, 7.898, 1.406], [2.768, 6.33, 8.395], [4.37, 1.907, 4.35], [8.763, 6.742, 4.201], [6.958, 2.534, 8.968], [1.695, 3.081, 10.502], [5.64, 0.256, 0.989]], "Ti": [[0.547, 1.053, 3.142], [1.316, 0.152, 7.58]]}}, "run_times": ["melt and quench on the learned potential PET-MAD-S 1.6 (with VASP's single points, to correct its pressure), 6 runs (99 to 100 atoms): 6,434 to 9,518 s each on 4 vCPUs (AMD EPYC).", "r²SCAN+rVV10 relaxation in VASP, 6 runs (99 to 100 atoms): 427 to 2,940 s each on 16 vCPUs (AMD EPYC, Intel Xeon).", "r²SCAN response to a field in VASP, 4 runs (99 to 100 atoms): 1,026 to 2,840 s each on 16 vCPUs (AMD EPYC).", "r²SCAN+rVV10 force constants in VASP, 4 runs (99 to 100 atoms): 469 to 1,152 s each on 16 vCPUs (AMD EPYC, Intel Xeon).", "r²SCAN+rVV10 elastic constants in VASP, 6 runs (99 to 100 atoms): 735 to 1,400 s each on 16 vCPUs (AMD EPYC, Intel Xeon).", "HSE06 levels in VASP, 4 runs (99 to 100 atoms): 281 to 456 s each on 16 vCPUs (AMD EPYC, Intel Xeon).", "r²SCAN optical spectrum in VASP, 4 runs (99 to 100 atoms): 683 to 1,558 s each on 16 vCPUs (AMD EPYC, Intel Xeon)."]}